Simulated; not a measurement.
{"formula": "SrCuSbTe3", "space_group": "P2_1/m", "property": "Seebeck coefficient against doping and temperature", "of": {"carriers": "electrons"}, "method": {"name": "Boltzmann equation at a constant relaxation time, on HSE06's bands with spin–orbit coupling, as our own script fitted them to its levels and r²SCAN's", "program": "The DFT code and BoltzTraP2 26.3.1", "known_error": "In our tests on 16 doped crystals with gaps under 1 eV in r²SCAN, it missed 66 measured coefficients by 20 μV/K in the median, and nine in ten by under 70. Our checks add no k-points between the lines that a note describes, so a value can occasionally be off by several times what they show, above all where many bands cross near an edge, as in a supercell."}, "notes": ["Each mass is that of one parabolic band with as many electrons and the same conductivity or Seebeck coefficient. Those are of the electrons alone, and count the undoped crystal's own among them.", "While one sign of carrier conducts, the coefficient depends on how the relaxation time changes with energy, and not on its length. The second set of values has scattering in proportion to the density of states, which in doped crystals missed measurements by more, nearly always falling short, and sometimes had the wrong sign.", "The highest power factor is sought among the dopings of 10¹⁷ to 10²¹ per cm³ that give the coefficient the carriers' own sign, and leave the Fermi level within 0.5 eV of the gap.", "Doping only moves the Fermi level in the static crystal's bands, which is crude at 10²¹ per cm³. Phonon drag and polarons are left out, and whether the crystal can be so doped or so heated isn't calculated.", "The remaining notes are on the crystal's structure and ground state.", "r²SCAN+rVV10 puts Cu's and Ag's filled d levels too high, so such a compound's gap is typically 0.6 to 1.1 eV too narrow, and can close.", "With spin–orbit coupling a gap in r²SCAN+rVV10 is usually too narrow, so it needn't be nearer the real one than the gap without."], "caution": "Some of these results are doubtful; see the notes after them.", "structure": {"cell": {"a": 9.194, "b": 4.318, "c": 9.451, "beta": 102.59}, "sites": [["Sr", "2e", 0.1722, 0.25, 0.2491], ["Cu", "2e", 0.0653, 0.25, 0.5685], ["Sb", "2e", 0.663, 0.25, 0.1492], ["Te", "2e", 0.1105, 0.25, 0.8706], ["Te", "2e", 0.5654, 0.25, 0.8215], ["Te", "2e", 0.7765, 0.25, 0.4783]], "relaxed_in": "r²SCAN+rVV10", "starting_structure": "a calculated one from the Alexandria database"}, "values": {"net_doping_per_cm3": [1e+18, 1e+19, 1e+20, 1e+21], "seebeck_coefficient_microvolt_per_K": {"300 K": [-387, -199, -64, -28], "600 K": [-486, -292, -125, -48], "900 K": [-448, -357, -180, -72]}, "seebeck_coefficient_with_scattering_by_density_of_states_microvolt_per_K": {"300 K": [-330, -143, -19, -30], "600 K": [-416, -222, -54, -19], "900 K": [-441, -278, -97, -15]}, "seebeck_coefficient_by_axis_microvolt_per_K": {"best conducting": {"300 K": [-388, -200, -63, -24], "600 K": [-485, -290, -122, -44], "900 K": [-426, -352, -174, -66]}, "second": {"300 K": [-386, -199, -68, -30], "600 K": [-492, -299, -136, -53], "900 K": [-534, -370, -194, -79]}, "third": {"300 K": [-370, -176, -23, -56], "600 K": [-462, -269, -136, -71], "900 K": [-369, -375, -228, -98]}}, "conductivity_over_relaxation_time_1e18_per_ohm_m_s": {"300 K": [0.11, 1.0, 7.6, 30], "600 K": [0.083, 0.81, 6.4, 28], "900 K": [0.083, 0.62, 5.3, 27]}, "conductivity_over_relaxation_time_by_axis_1e18_per_ohm_m_s": {"best conducting": {"300 K": [0.24, 2.3, 17, 57], "600 K": [0.19, 1.8, 14, 56], "900 K": [0.19, 1.4, 12, 54]}, "second": {"300 K": [0.069, 0.67, 5.1, 26], "600 K": [0.056, 0.54, 4.4, 24], "900 K": [0.055, 0.43, 3.8, 23]}, "third": {"300 K": [0.012, 0.11, 0.48, 6.1], "600 K": [0.0077, 0.073, 0.46, 5.2], "900 K": [0.008, 0.056, 0.47, 4.6]}}, "undoped_seebeck_coefficient_microvolt_per_K": {"600 K": -390, "900 K": -238}, "undoped_seebeck_coefficient_with_scattering_by_density_of_states_microvolt_per_K": {"600 K": -699, "900 K": -444}, "undoped_seebeck_coefficient_by_axis_microvolt_per_K": {"best conducting": {"600 K": -308, "900 K": -181}, "second": {"600 K": -788, "900 K": -544}, "third": {"600 K": -279, "900 K": 9}}, "undoped_conductivity_over_relaxation_time_1e18_per_ohm_m_s": {"600 K": 0.0018, "900 K": 0.046}, "undoped_conductivity_over_relaxation_time_by_axis_1e18_per_ohm_m_s": {"best conducting": {"600 K": 0.0043, "900 K": 0.11}, "second": {"600 K": 0.00094, "900 K": 0.025}, "third": {"600 K": 0.00018, "900 K": 0.0054}}, "undoped_carriers_of_each_sign_per_cm3": {"600 K": 1.6e+16, "900 K": 5.3e+17}, "fermi_level_above_the_conduction_band_bottom_eV": {"300 K": [-0.05, 0.02, 0.14, 0.39], "600 K": [-0.17, -0.04, 0.12, 0.39], "900 K": [-0.3, -0.13, 0.07, 0.38]}, "conductivity_mass_in_electron_masses": {"300 K": [0.26, 0.27, 0.37, 0.95], "600 K": [0.34, 0.35, 0.44, 0.99], "900 K": [0.45, 0.45, 0.54, 1.0]}, "seebeck_mass_in_electron_masses": {"300 K": [0.44, 0.44, 0.47, 0.92], "600 K": [0.47, 0.48, 0.51, 0.81], "900 K": [0.54, 0.54, 0.58, 0.82]}, "highest_power_factor_over_relaxation_time_1e10_W_per_m_K2_s": {"300 K": 4.4, "600 K": 10, "900 K": 18}, "doping_at_that_power_factor_per_cm3": {"300 K": 2e+19, "600 K": 6e+19, "900 K": 2e+20}, "seebeck_coefficient_at_that_power_factor_microvolt_per_K": {"300 K": -142, "600 K": -153, "900 K": -145}, "gap_of_these_bands_eV": 0.89}, "ground_state": {"method": "r²SCAN+rVV10", "program": "dft", "energy_above_hull_meV_per_atom": 60, "magnetic_order": "none"}, "notes_on_the_results": {"notes": ["The bands are r²SCAN's, corrected by a fit to HSE06's own levels at 36 k-points. Near the edges the fit misses a point that is left out of it by about 7 meV, on average.", "The bands have a gap of 0.89 eV, against a gap of 0.45 eV in r²SCAN with spin–orbit coupling. HSE06 was made self-consistent on a thin k-mesh, which can widen a narrow gap by about 0.05 eV.", "Within 0.3 eV of their bottom, the conduction bands have minima at the zone-boundary point k = (0.5, 0, 0) (one valley). Here k is in the reciprocal axes of the conventional cell. Valleys with a barrier of under 15 meV between them count as one. Where two bands cross, the interpolation can make the crossing look like a valley.", "The sums count the calculated bands' states within 1.2 eV of the band edges, with BoltzTraP2's limit on the Fermi function's argument (fd._FD_XMAX) set to 60. For the second set, our script finds the mean squared velocity at each energy in bins of 0.005 meV, on up to eight randomly shifted k-meshes.", "BoltzTraP2 interpolated the bands from 901 k-points that symmetry leaves distinct, and misses further points near the edges by about 1 meV. The crystal's lattice planes lie up to 9.2 Å apart, so each k-point near a band edge was put on a line of 16 across the zone, at right angles to those planes. As a check, the sums were repeated with lines of half as many, and with a Fourier series that is smoother from one line to the next, each time with other random shifts. That changes the given tables of Seebeck coefficients and conductivities by 3% or less, with a coefficient's size taken as at least 86 μV/K and at most 500.", "The undoped crystal's own electrons and holes change the coefficient by 10 μV/K or more up to 10¹⁸ per cm³ at 900 K, and the second set's often at heavier doping and lower temperature too. Those values hang on the gap, and on giving electrons and holes the same relaxation time.", "The undoped values hang on the gap, and the coefficient above all on the assumption that electrons and holes have the same relaxation time. At 600 K they hold only for a perfect crystal, since a real one's defects can outnumber so few carriers. At 300 K so few carriers cross the gap that they aren't given.", "The values without an axis are for grains of all orientations side by side. In so low a symmetry the axes are the conductivity's principal ones, which are found anew at each doping and temperature. It can conduct under 5% as well along the third as it does at best, so the coefficient there is of little use, and a few carriers of the other sign can set it."]}, "run_times": {"this_property": ["r²SCAN single point, 2 runs (12 atoms): 8 s (24 k-points) and 21 s (100 k-points) on 4 vCPUs (AMD EPYC).", "r²SCAN single point with band energies, 2 runs (12 atoms, 72 k-points): 11 s (bands at 32 k-points) and 25 s (bands at 137 k-points) on 16 vCPUs (AMD EPYC).", "r²SCAN+SOC single point with band energies, 8 runs (12 atoms, 48 k-points): from 24 s (bands at 6 k-points) to 91 s (bands at 80 k-points) on 16 vCPUs (Intel Xeon), summing to 6.8 min.", "Gaussian-process model of a hybrid's correction to the bands, 3 runs: 2 to 4 s each on 4 vCPUs (Intel Xeon), summing to 9 s.", "HSE06+SOC single point with band energies, 3 runs (12 atoms, 12 k-points, light settings): from 1.9 min (bands at 9 k-points) to 2.7 min (bands at 12 k-points) on 32 vCPUs (Intel Xeon), summing to 6.7 min.", "r²SCAN+SOC single point with band energies, 8 runs (12 atoms, 48 k-points): from 1.9 min (bands at 76 k-points) to 8.3 min (bands at 77 k-points) on 16 vCPUs (Intel Xeon), summing to 36 min.", "BoltzTraP2, band interpolation and Boltzmann transport, 3 runs (12 atoms, 10 bands): from 19 s to 33 s (both of those: 901 irreducible k-points) on 4 vCPUs (AMD EPYC), summing to 76 s.", "BoltzTraP2, band interpolation and search for valleys (12 atoms, 10 bands, 294 irreducible k-points): 8 s on 4 vCPUs (AMD EPYC).", "Together these used 15 vCPU-hours."]}}